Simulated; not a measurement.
{"series": "Ions by the loss of X from Ir(O)X3, in the gas", "what_changes": "the ligand X", "about": "These values are gathered from the members' own records, and the series may have further members that aren't given here. A pair of members is compared in the methods that have both. The methods disagree on it if two put it in opposite orders, each by more than any stated margin, and it's otherwise too close to tell if one is within that margin. Signs are counted likewise. A percentage is null where the mean size is within the margin. Agreement between methods doesn't show that they're right.", "quantities": [{"quantity": "the threshold at 0 K of dissociative attachment, with the electron on what is lost, in eV", "methods_and_checks": ["A threshold is the least energy that an electron has to bring for the parts at rest, with no barrier or resonance calculated, and a negative one means that the step gives out energy. Single points in PySCF, in a triple-zeta basis with diffuse functions (quadruple zeta for CCSD(T)), on ωB97X-D3(BJ) structures, with a shared spin–orbit shift and, unless the value is vertical, zero-point energy. A member may never have been made. Each ion has the lowest form that any start reached. Other isomers weren't searched for, and may lie lower. Thresholds of attachment aren't checked against measurements."], "members": [{"member": "e⁻ + IrOF3 → IrOF2 + F⁻ (X = F)", "ωB97M-V": -0.5, "PBE0-D3(BJ)": -0.39, "r²SCAN-D4": -0.08, "B2GP-PLYP-D3(BJ)": -0.37, "CCSD(T)": -0.38}, {"member": "e⁻ + IrOCl3 → IrOCl2 + Cl⁻ (X = Cl)", "ωB97M-V": -1.58, "PBE0-D3(BJ)": -1.42, "r²SCAN-D4": -1.32, "B2GP-PLYP-D3(BJ)": -1.36, "CCSD(T)": -1.47}, {"member": "e⁻ + IrOBr3 → IrOBr2 + Br⁻ (X = Br)", "ωB97M-V": -1.65, "PBE0-D3(BJ)": -1.47, "r²SCAN-D4": -1.38, "B2GP-PLYP-D3(BJ)": -1.3, "CCSD(T)": -1.5}], "agreement": {"margin": 0.05, "all methods": {"on_each_member's_sign": {"agree": 3, "disagree": 0}, "on_each_pair's_order": {"agree": 2, "disagree": 1}}, "PBE0-D3(BJ) against ωB97M-V": {"on_each_member's_sign": {"agree": 3, "disagree": 0}, "on_each_pair's_order": {"agree": 2, "disagree": 0, "too_close_to_tell": 1}, "mean_difference": 0.15, "mean_absolute_difference_as_percent_of_the_mean_size": 12.1, "mean_absolute_difference_in_changes_between_members_as_percent_of_their_mean_size": 6.1}, "r²SCAN-D4 against ωB97M-V": {"on_each_member's_sign": {"agree": 3, "disagree": 0}, "on_each_pair's_order": {"agree": 3, "disagree": 0}, "mean_difference": 0.317, "mean_absolute_difference_as_percent_of_the_mean_size": 25.5, "mean_absolute_difference_in_changes_between_members_as_percent_of_their_mean_size": 13.9}, "B2GP-PLYP-D3(BJ) against ωB97M-V": {"on_each_member's_sign": {"agree": 3, "disagree": 0}, "on_each_pair's_order": {"agree": 2, "disagree": 1}, "mean_difference": 0.233, "mean_absolute_difference_as_percent_of_the_mean_size": 18.8, "mean_absolute_difference_in_changes_between_members_as_percent_of_their_mean_size": 19.1}, "CCSD(T) against ωB97M-V": {"on_each_member's_sign": {"agree": 3, "disagree": 0}, "on_each_pair's_order": {"agree": 2, "disagree": 0, "too_close_to_tell": 1}, "mean_difference": 0.127, "mean_absolute_difference_as_percent_of_the_mean_size": 10.2, "mean_absolute_difference_in_changes_between_members_as_percent_of_their_mean_size": 3.5}}}, {"quantity": "the threshold at 0 K of dissociative ionisation, in eV", "methods_and_checks": ["A threshold is the least energy that an electron has to bring for the parts at rest, with no barrier or resonance calculated, and a negative one means that the step gives out energy. Single points in PySCF, in a triple-zeta basis with diffuse functions (quadruple zeta for CCSD(T)), on ωB97X-D3(BJ) structures, with a shared spin–orbit shift and, unless the value is vertical, zero-point energy. A member may never have been made. Each ion has the lowest form that any start reached. Other isomers weren't searched for, and may lie lower. The check that follows covers only the members that are marked as within it. On 16 measured thresholds of dissociative ionisation (of halomethanes, three hydrides and three carbonyls), ωB97M-V is off by a mean of 0.25 eV (2.1%), which passes the limit of 3% that was set beforehand, as do its trends."], "members": [{"member": "e⁻ + IrOF3 → IrOF2⁺ + F + 2 e⁻ (X = F)", "ωB97M-V": 13.37, "PBE0-D3(BJ)": 13.32, "r²SCAN-D4": 13.52, "B2GP-PLYP-D3(BJ)": 13.27, "CCSD(T)": 13.34}, {"member": "e⁻ + IrOCl3 → IrOCl2⁺ + Cl + 2 e⁻ (X = Cl)", "ωB97M-V": 11.82, "PBE0-D3(BJ)": 11.77, "r²SCAN-D4": 11.71, "B2GP-PLYP-D3(BJ)": 11.6, "CCSD(T)": 11.64}, {"member": "e⁻ + IrOBr3 → IrOBr2⁺ + Br + 2 e⁻ (X = Br)", "ωB97M-V": 11.08, "PBE0-D3(BJ)": 11.08, "r²SCAN-D4": 11.02, "B2GP-PLYP-D3(BJ)": 10.98, "CCSD(T)": 10.97}], "agreement": {"margin": 0.05, "all methods": {"on_each_member's_sign": {"agree": 3, "disagree": 0}, "on_each_pair's_order": {"agree": 3, "disagree": 0}}, "PBE0-D3(BJ) against ωB97M-V": {"on_each_member's_sign": {"agree": 3, "disagree": 0}, "on_each_pair's_order": {"agree": 3, "disagree": 0}, "mean_difference": -0.0333, "mean_absolute_difference_as_percent_of_the_mean_size": 0.3, "mean_absolute_difference_in_changes_between_members_as_percent_of_their_mean_size": 2.2}, "r²SCAN-D4 against ωB97M-V": {"on_each_member's_sign": {"agree": 3, "disagree": 0}, "on_each_pair's_order": {"agree": 3, "disagree": 0}, "mean_difference": -0.00667, "mean_absolute_difference_as_percent_of_the_mean_size": 0.9, "mean_absolute_difference_in_changes_between_members_as_percent_of_their_mean_size": 11.4}, "B2GP-PLYP-D3(BJ) against ωB97M-V": {"on_each_member's_sign": {"agree": 3, "disagree": 0}, "on_each_pair's_order": {"agree": 3, "disagree": 0}, "mean_difference": -0.14, "mean_absolute_difference_as_percent_of_the_mean_size": 1.2, "mean_absolute_difference_in_changes_between_members_as_percent_of_their_mean_size": 5.2}, "CCSD(T) against ωB97M-V": {"on_each_member's_sign": {"agree": 3, "disagree": 0}, "on_each_pair's_order": {"agree": 3, "disagree": 0}, "mean_difference": -0.107, "mean_absolute_difference_as_percent_of_the_mean_size": 0.9, "mean_absolute_difference_in_changes_between_members_as_percent_of_their_mean_size": 6.6}}}, {"quantity": "the threshold at 0 K of dissociative attachment, with the electron on what remains, in eV", "methods_and_checks": ["A threshold is the least energy that an electron has to bring for the parts at rest, with no barrier or resonance calculated, and a negative one means that the step gives out energy. Single points in PySCF, in a triple-zeta basis with diffuse functions (quadruple zeta for CCSD(T)), on ωB97X-D3(BJ) structures, with a shared spin–orbit shift and, unless the value is vertical, zero-point energy. A member may never have been made. Each ion has the lowest form that any start reached. Other isomers weren't searched for, and may lie lower. Thresholds of attachment aren't checked against measurements."], "members": [{"member": "e⁻ + IrOF3 → IrOF2⁻ + F (X = F)", "ωB97M-V": -0.14, "PBE0-D3(BJ)": -0.03, "r²SCAN-D4": 0.4, "B2GP-PLYP-D3(BJ)": 0.17, "CCSD(T)": 0.02}, {"member": "e⁻ + IrOCl3 → IrOCl2⁻ + Cl (X = Cl)", "ωB97M-V": -0.89, "PBE0-D3(BJ)": -0.65, "r²SCAN-D4": -0.39, "B2GP-PLYP-D3(BJ)": -0.56, "CCSD(T)": -0.74}, {"member": "e⁻ + IrOBr3 → IrOBr2⁻ + Br (X = Br)", "ωB97M-V": -1.37, "PBE0-D3(BJ)": -1.0, "r²SCAN-D4": -0.73, "B2GP-PLYP-D3(BJ)": -0.78, "CCSD(T)": -1.08}], "agreement": {"margin": 0.05, "all methods": {"on_each_member's_sign": {"agree": 2, "disagree": 1}, "on_each_pair's_order": {"agree": 3, "disagree": 0}}, "PBE0-D3(BJ) against ωB97M-V": {"on_each_member's_sign": {"agree": 2, "disagree": 0, "too_close_to_tell": 1}, "on_each_pair's_order": {"agree": 3, "disagree": 0}, "mean_difference": 0.24, "mean_absolute_difference_as_percent_of_the_mean_size": 30.0, "mean_absolute_difference_in_changes_between_members_as_percent_of_their_mean_size": 21.1}, "r²SCAN-D4 against ωB97M-V": {"on_each_member's_sign": {"agree": 2, "disagree": 1}, "on_each_pair's_order": {"agree": 3, "disagree": 0}, "mean_difference": 0.56, "mean_absolute_difference_as_percent_of_the_mean_size": 70.0, "mean_absolute_difference_in_changes_between_members_as_percent_of_their_mean_size": 11.4}, "B2GP-PLYP-D3(BJ) against ωB97M-V": {"on_each_member's_sign": {"agree": 2, "disagree": 1}, "on_each_pair's_order": {"agree": 3, "disagree": 0}, "mean_difference": 0.41, "mean_absolute_difference_as_percent_of_the_mean_size": 51.2, "mean_absolute_difference_in_changes_between_members_as_percent_of_their_mean_size": 22.8}, "CCSD(T) against ωB97M-V": {"on_each_member's_sign": {"agree": 2, "disagree": 0, "too_close_to_tell": 1}, "on_each_pair's_order": {"agree": 3, "disagree": 0}, "mean_difference": 0.2, "mean_absolute_difference_as_percent_of_the_mean_size": 25.0, "mean_absolute_difference_in_changes_between_members_as_percent_of_their_mean_size": 11.4}}}]}